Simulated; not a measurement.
{"formula": "Hf2Co2Sn", "space_group": "P4/mbm", "property": "Bader charges", "method": {"name": "r²SCAN, with Bader's analysis of the density", "program": "our DFT code", "known_error": "In our tests on over 100 crystals, our DFT code's and VASP's mean charges of an element differed by 0.01 e in the median, and by about 0.3 e at most, in perchlorates, where our DFT code's match a calculation with all the electrons."}, "notes": ["A Bader charge is not an oxidation state: in a salt it's usually smaller, and in an alloy it also counts how the atoms share the space.", "Our own script averages the atoms' charges, and gives any maximum of the density on a bond between two like atoms of a non-metal or metalloid to those atoms.", "Electrons between the atoms, as in an electride, count as an atom's unless the density has a maximum there.", "The values leave out spin–orbit coupling.", "The remaining notes are on the crystal's structure and ground state.", "r²SCAN puts the magnetic metals Cr, Fe and Co too low in energy beside many of their compounds, so one that has been made can seem unstable, most of all where that element is among its competing phases.", "r²SCAN can give a metal moments that are too large, or that the real one lacks, and can choose the wrong order."], "values": {"mean_charges_e": {"Hf": 1.45, "Co": -1.12, "Sn": -0.66}, "mean_basin_volumes_Å3": {"Hf": 14.2, "Co": 16.4, "Sn": 23.3}}, "structure": {"cell": {"a": 7.106, "c": 3.351}, "sites": [["Hf", "4g", 0.1711, 0.6711, 0], ["Co", "4h", 0.38, 0.88, 0.5], ["Sn", "2b", 0, 0, 0.5]], "relaxed_in": "r²SCAN", "starting_structure": "a calculated one from the Alexandria database"}, "ground_state": {"method": "r²SCAN", "program": "our DFT code", "energy_above_hull_meV_per_atom": 33, "magnetic_order": "antiferromagnetic"}, "run_times": {"this_property": ["Our DFT code, r²SCAN single point with Bader charges (10 atoms, 500 k-points, spin-polarised): 53 s on 16 vCPUs (AMD EPYC)."]}}